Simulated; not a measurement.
{"formula": "Pd5Te2", "space_group": "C2/m", "property": "electric field gradients and quadrupole couplings", "method": {"name": "r²SCAN", "program": "our DFT code", "known_error": "In our tests on 74 crystals, 83 quadrupole couplings of various elements lay typically 10% from the measured ones, and within 25% four times in five, though small ones can be far off."}, "notes": ["The gradients are for atoms at rest. Vzz is the tensor's principal value of largest size. A coupling is the size of eQVzz/h, for the isotope's tabulated quadrupole moment Q (Stone, IAEA, INDC(NDS)-0833, 2021). A site's number counts its element's sites in the structure's order.", "Spin–orbit coupling is left out, which can move the gradients at and beside Te. In our tests it moved some heavy elements' by next to nothing, and Bi's in Bi₂Se₃ by over half."], "caution": "Some of these results are doubtful; see the notes after them.", "values": {"sites": {"Pd1": {"Vzz_1e21_V_per_m2": 2.06, "asymmetry": 0.44, "Vzz_axis": "at 48° to its shortest bond (to Te)", "isotope": "105Pd", "quadrupole_coupling_size_MHz": 32.9, "highest_NQR_line_MHz": 9.52}, "Pd2": {"Vzz_1e21_V_per_m2": 2.51, "asymmetry": 0.94, "Vzz_axis": "at 52° to its shortest bond (to Te)", "isotope": "105Pd", "quadrupole_coupling_size_MHz": 40.1, "highest_NQR_line_MHz": 10.7}, "Pd3": {"Vzz_1e21_V_per_m2": 1.76, "asymmetry": 0.17, "Vzz_axis": "at 37° to its shortest bond (to Te)", "isotope": "105Pd", "quadrupole_coupling_size_MHz": 28.1, "highest_NQR_line_MHz": 8.39}, "Pd4": {"Vzz_1e21_V_per_m2": -2.57, "asymmetry": 0.65, "Vzz_axis": "at 81° to its shortest bond (to Te)", "isotope": "105Pd", "quadrupole_coupling_size_MHz": 41.0, "highest_NQR_line_MHz": 11.5}, "Te1": {"Vzz_1e21_V_per_m2": -6.37, "asymmetry": 0.55}, "Te2": {"Vzz_1e21_V_per_m2": -7.29, "asymmetry": 0.95}}}, "structure": {"cell": {"a": 14.025, "b": 5.945, "c": 6.563, "beta": 116.35}, "sites": [["Pd", "4g", 0, 0.2493, 0], ["Pd", "4i", 0.1204, 0, 0.8248], ["Pd", "4i", 0.4114, 0, 0.5779], ["Pd", "8j", 0.2287, 0.2516, 0.2581], ["Te", "4i", 0.1096, 0, 0.3968], ["Te", "4i", 0.3733, 0, 0.1381]], "relaxed_in": "r²SCAN", "starting_structure": "a calculated one from the Open Quantum Materials Database"}, "ground_state": {"method": "r²SCAN", "program": "our DFT code", "energy_above_hull_meV_per_atom": 32, "magnetic_order": "none"}, "notes_on_the_results": {"notes": ["At Pd1, a coarser mesh of k-points changes the gradient by 6%.", "At Pd2, a coarser mesh of k-points changes the gradient by 6%.", "At Pd3, a coarser mesh of k-points changes the gradient by 9%.", "By Löwdin's projections, Pd1's d orbitals hold 9.42 electrons, and dxy + dx²−y² − (dxz + dyz)/2 − dz² is +0.04, with z along the axis of Vzz; Pd2's d orbitals hold 9.44 electrons, and dxy + dx²−y² − (dxz + dyz)/2 − dz² is −0.02, with z along the axis of Vzz; Pd4's d orbitals hold 9.42 electrons, and dxy + dx²−y² − (dxz + dyz)/2 − dz² is −0.09, with z along the axis of Vzz. These counts move charge from anions to cations, so they compare only between sites with like neighbours, and to about 0.03 electron. A positive imbalance makes Vzz more positive, but uneven p orbitals, which aren't counted, often outweigh it.", "The gradient at Pd1, Pd2, Pd3 and Pd4 is what is left of large parts that cancel. In our repeats of gradients over 0.3 × 10²¹ V/m² that passed our other checks, our DFT code's and VASP's sizes differed by over a quarter at 3 of 36 sites of Pd and 12 of 55 of Pt.", "At Te1 and Te2, a coarser mesh of k-points may change the gradient by up to a quarter, or by 0.04 × 10²¹ V/m² where it is small.", "Where the asymmetry is near 1, Vzz's sign and axis say little."]}, "run_times": {"this_property": ["Our DFT code, r²SCAN single point with electric field gradients, 2 runs (14 atoms): 22 s (360 k-points) and 37 s (864 k-points) on 16 vCPUs (AMD EPYC).", "Our DFT code, r²SCAN single point (14 atoms, 384 k-points): 29 s on 16 vCPUs (AMD EPYC).", "Together these used 23 vCPU-minutes."]}}